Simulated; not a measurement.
{"what": "The least recoil energy that knocks AlH off a surface, as in sputtering and in the ion step of plasma atomic layer etching", "surface": "bare Al(111), then modified (added H: 3 in the cell, or 3.6 per nm²)", "kick": "It's given to the group AlH, led by its Al, along the outward normal.", "series": "Other records change the material, its ending, the modifier, its coverage, the kicked atoms or the angle.", "method": "Born–Oppenheimer molecular dynamics in plane-wave PAW DFT, with r²SCAN in VASP, a cutoff of 400 eV and no dipole correction. It has a shifted 2×2 mesh, Gaussian smearing of 0.2 eV, whose free energy it follows, and the PAW files Al and H.", "search": "The kicked atoms are given one common velocity, and the rest start still, at 0 K. Velocity Verlet moves them on VASP's forces, with no thermostat and a time step that keeps each move under about 0.1 Å. As bonds stretch, the electrons are solved again from spin-polarised starts, and a lower state is taken. A trial near the threshold then goes back to about where that state became the lower. The energy that it still gains is added to the outward motion of the kicked atoms and their ligands. A trial ends once the leading atom has turned back, or has come clear, with whatever it carries, by 2.5 Å more than the covalent radii's sum and at least 4 Å, or by 0.8 Å less once it's over the whole slab and pulled by under 0.2 eV/Å. One that does neither in 1.6 ps or 700 steps, or that nears the slab's next image, counts as not leaving. One that is clear counts as leaving if it has energy to spare. That is its kinetic energy along the normal, less the binding that remains and the numerical drift of the total energy, of which a hot molecule, or one with atoms that weren't kicked, is charged only its rise's share. The binding comes from the slab and the fragment calculated apart, each neutral and as it stands. Kicks are tried until one that takes it off and one that doesn't lie within 6%. That assumes that a stronger kick never does less, which can fail where the atom runs into others or can take them with it. Where that seemed likely, a weaker kick was tried too.", "limits": "This is one site and one direction, and counts only the first flight. What leaves is taken to be neutral, and the electrons stay in their lowest state that was found. Their total spin is free to change, which a real flight may be too quick for, and would then cost more. There are no vibrations, which would spread the threshold, and no spin–orbit coupling, which would lower it for a heavy open-shell atom. It isn't the ion energy at which sputtering begins, since an ion passes on only part of its energy, and that has to be turned outwards.", "check_against_measurements": "Three thresholds in r²SCAN were checked against electron-beam damage. A threshold's largest part is the energy to free an atom, which was checked by 24 elements' cohesive energies, without zero-point or spin–orbit terms. In r²SCAN those are a mean of 0.36 eV (6%) off, and the differences between elements 0.51 eV (25%), of which 94% have the right sign. The three thresholds meet the marks that were set beforehand, but those differences miss theirs, of 20%, so a comparison between elemental solids is rough. Al's own cohesive energy is 3.61 eV, 6.5% over the measured one (Kittel, 2005). Its bonds to other elements weren't checked.", "slab": "Al₆₀H₃, over 83 Å². The slab was cut from the bulk crystal, with 5 atomic layers. The lowest 2 are held at the bulk's places. The modified layer is the lowest, in r²SCAN+rVV10 in our DFT code, of those that learned potentials proposed after 8,415 trial structures. A plasma leaves a layer that is less ordered, and often thicker. Its lattice is r²SCAN+rVV10's, from our DFT code. Its free atoms were relaxed in r²SCAN in VASP, to a largest force of 0.04 eV/Å.", "threshold_in_r²SCAN": {"eV": 3.54, "between_eV": [3.455, 3.645], "found": "where the spare energy vanishes, by interpolation", "the_Al_leaves_just_above_it_as": "AlH", "ratio_to_the_frozen_removal_energy": 1.12}, "the_kicked_atoms": {"about": "In r²SCAN, before the kick. Bonds are judged by distance, up to 1.25 times the covalent radii's sum, but none is counted between a compound's cations, and only one for an H on a non-metal. Bader's charges scatter by about 0.1 e between like atoms.", "kicked_mass_Da": 28.0, "depth_of_the_Al_under_the_highest_atom_Å": 1.61, "bonds_to_the_rest_Å": {"Al–Al": [2.79, 2.81, 2.83, 2.84, 2.85, 2.87]}, "bonds_within_the_group_Å": {"Al–H": [1.61]}, "Bader_charges_e": {"the_kicked_Al": 0.91, "the_whole_group": 0.23, "mean_of_the_atoms_that_hold_it": {"Al": 0.05}}}, "frozen_removal_energy": {"about": "The energy to take the kicked atoms far away with every atom frozen, theirs and the slab's, as single points on the r²SCAN structure. The slab and the free atoms are each neutral, and each the lowest that a few starting spins led to. The other methods start from r²SCAN's electronic states, and only rVV10 has long-range dispersion. Nothing relaxes, so it's more than a desorption energy.", "eV": {"r²SCAN": 3.17, "r²SCAN+rVV10": 3.34, "PBEsol": 3.35, "RPBE": 2.6}, "the_methods": "agree that it costs energy", "spread_eV": 0.74, "spread_%_of_r²SCAN's": 23.5, "moments_in_r²SCAN_μB": {"free AlH": 0, "the slab that is left": 0.06}}, "trials_in_r²SCAN": [{"kick_eV": 3.455, "outcome": "AlH comes clear, but would fall back", "after_fs": 164, "steps_calculated": 77, "highest_rise_of_the_group's_centre_Å": 3.71, "kinetic_energy_along_the_normal_eV": 0.06, "binding_that_remains_eV": 0.17, "spare_eV": -0.09, "drift_of_the_total_energy_%_of_the_kick": -0.3}, {"kick_eV": 3.645, "outcome": "AlH leaves", "after_fs": 130, "steps_calculated": 62, "highest_rise_of_the_group's_centre_Å": 3.72, "kinetic_energy_along_the_normal_eV": 0.27, "binding_that_remains_eV": 0.16, "spare_eV": 0.13, "drift_of_the_total_energy_%_of_the_kick": -0.4}, {"kick_eV": 4.735, "outcome": "AlH leaves", "after_fs": 82, "steps_calculated": 43, "highest_rise_of_the_group's_centre_Å": 3.58, "kinetic_energy_along_the_normal_eV": 1.5, "binding_that_remains_eV": 0.17, "spare_eV": 1.33, "drift_of_the_total_energy_%_of_the_kick": -0.1}], "the_slowest_flight_that_left": {"about": "In r²SCAN, after the kick of 3.645 eV. The rise, the kinetic energy and the pull are along the normal, for the centre of mass of the kicked atoms with any ligands that hung on them, less any that have broken away. Their moment is that within the PAW spheres, which hold only part of it.", "columns": ["fs", "rise_Å", "kinetic_energy_eV", "the_cell's_potential_energy_eV", "pull_back_eV_per_Å", "moment_μB"], "rows": [[10.19, 0.51, 3.55, 0.08, 0.38, 0.0], [21.2, 1.04, 3.18, 0.43, 1.12, 0.0], [33.24, 1.57, 2.42, 1.11, 1.69, 0.0], [46.35, 2.06, 1.6, 1.87, 1.64, 0.0], [61.75, 2.51, 0.96, 2.52, 1.18, 0.0], [85.95, 3.03, 0.5, 3.01, 0.58, 0.0], [114.55, 3.51, 0.32, 3.08, 0.27, 0.0]], "hardest_pull_eV_per_Å": 1.74, "at_a_rise_of_Å": 1.74, "as_AlH_comes_clear": {"angle_from_the_normal_deg": 3, "kinetic_energy_of_its_sideways_motion_eV": 0.0, "kinetic_energy_of_its_rotation_and_vibration_eV": 0.01, "kinetic_energy_of_the_slab_eV": 0.23, "largest_move_of_an_atom_of_the_slab_Å": 0.36}}, "tests_of_the_method": {"The frozen removal energy in r²SCAN on a shifted 4×4 mesh": {"eV": 3.27, "difference_eV": 0.1, "difference_%": 3.3}}, "structure": {"about": "In Å, with atoms counted from 0.", "cell": [[9.77, 0.0, 0.0], [-4.885, 8.461, 0.0], [0.0, 0.0, 25.2]], "symbols": ["Al", "Al", "Al", "Al", "Al", "Al", "Al", "Al", "Al", "Al", "Al", "Al", "Al", "Al", "Al", "Al", "Al", "Al", "Al", "Al", "Al", "Al", "Al", "Al", "Al", "Al", "Al", "Al", "Al", "Al", "Al", "Al", "Al", "Al", "Al", "Al", "Al", "Al", "Al", "Al", "Al", "Al", "Al", "Al", "Al", "Al", "Al", "Al", "Al", "Al", "Al", "Al", "Al", "Al", "Al", "Al", "Al", "Al", "Al", "Al", "H", "H", "H"], "positions": [[-1.628, 2.82, 2.0], [-1.628, 5.64, 2.0], [-4.071, 7.051, 2.0], [0.814, 1.41, 2.0], [0.814, 4.23, 2.0], [3.256, 0.0, 2.0], [3.256, 2.82, 2.0], [3.256, 5.64, 2.0], [0.814, 7.051, 2.0], [5.699, 1.41, 2.0], [5.699, 4.23, 2.0], [8.141, 0.0, 2.0], [-0.814, 1.41, 4.303], [-0.814, 4.23, 4.303], [-3.256, 5.64, 4.303], [1.628, 0.0, 4.303], [1.628, 2.82, 4.303], [-0.814, 7.051, 4.303], [4.071, 1.41, 4.303], [4.071, 4.23, 4.303], [1.628, 5.64, 4.303], [6.513, 0.0, 4.303], [6.513, 2.82, 4.303], [4.071, 7.051, 4.303], [-0.011, -0.018, 6.661], [-0.003, 2.8, 6.644], [-2.454, 4.218, 6.66], [-2.441, 7.033, 6.651], [2.445, 1.389, 6.643], [0.002, 5.622, 6.676], [4.886, -0.02, 6.66], [4.868, 2.812, 6.663], [2.438, 4.217, 6.663], [2.443, 7.039, 6.682], [7.32, 1.394, 6.676], [4.873, 5.635, 6.653], [-4.048, 7.047, 8.989], [0.841, 1.405, 9.0], [-1.654, 2.784, 9.032], [-1.632, 5.611, 9.018], [3.271, -0.02, 8.995], [0.809, 4.17, 9.036], [0.811, 7.007, 9.028], [5.694, 1.41, 9.022], [3.232, 2.831, 9.044], [3.244, 5.651, 9.033], [8.13, -0.013, 9.07], [5.685, 4.242, 9.002], [-3.247, 5.655, 11.371], [1.666, -0.016, 11.339], [-0.765, 1.398, 11.326], [-0.855, 4.198, 11.345], [-0.817, 7.018, 11.366], [1.637, 2.807, 11.681], [1.58, 5.579, 11.341], [6.43, -0.01, 11.349], [4.075, 1.403, 11.335], [4.05, 4.285, 11.364], [4.123, 7.064, 11.355], [6.463, 2.883, 11.361], [7.34, -1.296, 12.261], [1.646, 2.811, 13.291], [-2.427, 1.35, 12.231]], "held_atoms": [0, 1, 2, 3, 4, 5, 6, 7, 8, 9, 10, 11, 12, 13, 14, 15, 16, 17, 18, 19, 20, 21, 22, 23], "kicked_atoms": [53, 61], "direction_of_the_kick": [0, 0, 1], "moves_of_over_0.2_Å_by_the_end_of_the_trial_at_3.645_eV": {"Al 50": [0.09, 0.1, 0.18], "Al 53": [0.01, 0.05, 3.73], "Al 54": [-0.04, -0.18, 0.19], "H 60": [0.19, 0.24, 0.18], "H 61": [0.2, 0.42, 3.72]}}, "run_times": ["r²SCAN relaxation in VASP (63 atoms): 463 s on 32 vCPUs (AMD EPYC).", "single point in VASP (r²SCAN), 7 runs (61 to 63 atoms): 135 to 570 s each on 32 vCPUs (AMD EPYC, Intel Xeon).", "single points of a free atom or molecule in VASP, in several spin states (r²SCAN), 4 runs (2 atoms): 33 to 46 s each on 16 vCPUs (AMD EPYC).", "a leg of a r²SCAN trajectory in VASP, 3 runs (63 atoms): 1,489 to 2,287 s each on 32 vCPUs (AMD EPYC, Intel Xeon).", "single points in VASP (r²SCAN, r²SCAN+rVV10, PBEsol, RPBE), 2 runs (61 to 63 atoms): 106 to 135 s each on 32 vCPUs (AMD EPYC, Intel Xeon).", "single points of a free atom or molecule in VASP, in several spin states (r²SCAN, r²SCAN+rVV10, PBEsol, RPBE) (2 atoms): 54 s on 16 vCPUs (Intel Xeon).", "r²SCAN single point in VASP, with Bader's charges by critic2 (63 atoms): 144 s on 32 vCPUs (AMD EPYC)."]}